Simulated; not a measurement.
{"material": "amorphous Ge₄₇Sb₉Se₂₉Te₁₅", "family": "selector and phase-change alloys", "design": {"base": "Ge", "second": "Te", "second_percent": 15, "third": "Sb", "third_percent": 9, "fourth": "Se", "fourth_percent": 29}, "nominal_atomic_percent": {"Ge": 47.0, "Sb": 9.0, "Se": 29.0, "Te": 15.0}, "method": "One cell of this glass, which learned potentials quenched from the melt and DFT then relaxed. One cell's values scatter about the glass's. The melts were cooled under a load, which was chosen to bring six trial glasses near their measured densities. So fast a quench leaves more disorder than a real glass has, and the composition may really crystallise or unmix. The cells were relaxed in r²SCAN+rVV10 at one k-point, without spin, first by VASP and then more tightly by our DFT code, which moved this cell's atoms by up to 0.41 Å. The density, the neighbours, the spectrum and HSE06's levels are our DFT code's, of the cells as it left them. The moduli, the formation energy and any dielectric constant are VASP's, of the cells as VASP had left them. A cell counts as relaxed if no force is over 0.15 eV/Å. A learned potential proposes how the ions follow a strain or a field, and directions in which it slides are pinned. That can leave one cell's modulus a fifth too high. The moduli are Voigt's averages, an upper bound. Neighbours are counted within 0.4 Å of the sum of their covalent radii but not across four-membered rings, and their means are over the atoms. The mean bond length averages each kind of bond's median. The formation energy is from the elements' crystals and molecules, whose runs had their own cutoff and k-meshes, with no correction. The electrons' responses are plain r²SCAN's. The spectrum is our DFT code's, of independent electrons on a 2×2×2 mesh, with the empty bands raised by HSE06's shift. Tauc's line is fitted where α is 100,000 to 400,000 per cm. The index is at 1550 nm, from that spectrum alone. The index leaves out the defects' absorption, below the Tauc gap or under 0.25 eV in r²SCAN. A nearly gapless cell's index can be a fifth from the others'. In plain r²SCAN this cell's gap is 0.35 eV at Γ, but 0.05 eV on the spectrum's mesh, so a gap at Γ overstates its band gap.", "check_against_measurements": {"summary": "Against measurements on chalcogenide films and glasses, this method's mean error, and its root-mean-square error in a change, were: density 3% low and 4% (32 cases, and 1 with no value); Young's modulus 14% low and 20% (32 cases); index 7% high and 11% (18 cases); dielectric constant κ 4% high and 24% (8 cases, and 2 with no value); Tauc gap 22% low and 29% (27 cases). Over amorphous materials of all sorts, they were 1% high and 2% for 50 bond lengths, and 1% high and 13% for 53 coordination numbers. Between like materials the Tauc gap did no better than predicting no change. There were too few cases to judge dielectric constant κ. No formation energy or thermal conductivity was compared. The check didn't have our DFT code's relaxation, spectra and levels, so the errors with those are untested.", "properties": {"density": {"bar": "met", "least_change_taken_as_resolved": "10%"}, "Young's modulus": {"bar": "missed, with an error in a change of 20%, against a bar of 13% and 44% for predicting no change", "least_change_taken_as_resolved": "22%"}, "refractive index": {"bar": "missed, with an error in a change of 11%, against a bar of 3.5% and 22% for predicting no change", "least_change_taken_as_resolved": "13%"}, "mean bond length": {"bar": "missed, with an error in a change of 2.7% among films, against a bar of 2% and 22% for predicting no change", "least_change_taken_as_resolved": "4%"}, "mean coordination number": {"bar": "missed, with an error in a change of 13% (15% among films), against a bar of 10% and 69% for predicting no change", "least_change_taken_as_resolved": "17%"}}, "failed": {"Tauc gap, between like materials": "an error in a change of 29%, against a bar of 9% and 24% for predicting no change"}}, "atoms_in_the_cell": {"Ge": 47, "Sb": 10, "Se": 29, "Te": 15}, "density_g_per_cm3": 5.261, "youngs_modulus_gpa": null, "mean_coordination": 3.05, "mean_bond_length_angstrom": 2.581, "formation_energy_ev_per_atom": -0.021, "refractive_index": 4.279, "tauc_gap_ev": 0.498, "bulk_modulus_gpa": null, "shear_modulus_gpa": null, "hse06_gap_between_levels_at_gamma_ev": 0.559, "failures": ["It gave no response to a field. As VASP had left it, its gap in r²SCAN is under 0.25 eV, which is too narrow for a finite field."], "structure_from_the_learned_potential": {"cubic_cell_side_angstrom": 14.141, "positions_angstrom": {"Ge": [[8.546, 0.027, 1.415], [1.532, 2.87, 10.751], [11.066, 6.191, 3.569], [3.711, 5.472, 5.583], [4.514, 8.59, 6.595], [13.113, 2.739, 10.404], [1.157, 12.01, 13.249], [3.333, 12.867, 4.342], [12.232, 12.131, 1.689], [10.885, 1.492, 10.434], [7.681, 4.669, 4.775], [9.085, 12.873, 9.095], [8.751, 14.033, 3.898], [11.432, 11.338, 13.575], [3.781, 11.338, 10.565], [12.339, 8.956, 12.83], [5.255, 3.716, 0.125], [7.6, 10.17, 14.086], [2.085, 10.766, 4.836], [1.749, 2.597, 4.537], [3.578, 12.29, 12.868], [0.818, 5.966, 2.248], [0.002, 4.887, 0.05], [10.667, 4.857, 8.212], [12.853, 9.823, 8.505], [11.02, 10.504, 3.11], [6.837, 11.62, 8.323], [0.573, 9.979, 11.853], [3.388, 4.813, 13.053], [13.797, 0.373, 4.87], [12.552, 6.331, 7.279], [10.589, 1.276, 4.547], [2.034, 9.016, 6.745], [4.312, 8.477, 13.122], [5.787, 12.83, 3.804], [12.275, 4.588, 11.796], [8.143, 8.747, 12.165], [2.513, 11.313, 8.355], [6.973, 3.624, 2.667], [7.738, 7.228, 5.246], [9.29, 9.282, 1.627], [0.609, 11.913, 1.488], [0.203, 5.375, 5.851], [12.024, 13.33, 12.247], [9.436, 11.781, 4.534], [9.302, 10.336, 10.477], [12.99, 9.114, 4.061]], "Sb": [[3.169, 5.084, 10.399], [5.767, 1.105, 9.351], [7.364, 3.022, 12.814], [10.429, 11.653, 7.024], [1.536, 13.85, 7.816], [4.956, 10.692, 0.515], [5.759, 3.806, 10.333], [4.734, 2.174, 2.349], [6.981, 5.506, 8.286], [6.574, 0.299, 12.05]], "Se": [[6.114, 10.942, 10.553], [6.337, 5.471, 1.316], [0.094, 14.107, 12.701], [11.423, 9.028, 10.445], [2.91, 6.879, 0.131], [10.435, 0.917, 12.733], [0.271, 11.299, 9.801], [12.708, 3.449, 8.183], [8.639, 2.535, 1.309], [4.158, 0.441, 13.016], [1.755, 3.792, 6.783], [5.261, 7.459, 8.558], [11.716, 13.395, 9.831], [8.713, 7.241, 2.906], [13.971, 6.25, 12.18], [6.071, 13.7, 1.565], [12.018, 3.841, 14.048], [2.763, 0.882, 9.931], [6.827, 0.246, 5.266], [3.419, 0.382, 6.088], [2.894, 9.102, 11.182], [9.073, 11.879, 13.252], [5.315, 7.56, 4.555], [11.738, 0.331, 6.389], [1.518, 7.157, 4.927], [1.627, 3.113, 13.373], [11.392, 7.788, 5.574], [3.317, 4.331, 3.349], [4.951, 11.012, 6.855]], "Te": [[13.54, 4.064, 3.686], [10.003, 7.594, 13.686], [2.004, 13.995, 2.366], [7.185, 10.597, 3.952], [10.03, 3.728, 5.445], [13.962, 11.895, 5.506], [8.663, 1.451, 8.737], [12.247, 0.598, 2.505], [0.212, 7.523, 8.762], [10.034, 5.313, 10.789], [5.939, 3.639, 6.437], [12.776, 7.6, 1.788], [8.558, 9.576, 7.917], [6.189, 6.981, 12.039], [1.811, 9.813, 2.407]]}}, "structure_relaxed_by_dft": {"cubic_cell_side_angstrom": 14.075, "positions_angstrom": {"Ge": [[8.332, 0.101, 1.158], [1.503, 2.786, 10.601], [10.996, 6.005, 3.547], [3.679, 5.457, 5.762], [4.377, 8.584, 6.671], [13.038, 2.956, 10.243], [1.209, 12.004, 13.174], [3.32, 12.819, 4.312], [12.182, 12.001, 1.601], [10.952, 1.55, 10.428], [7.62, 4.698, 4.845], [9.296, 12.834, 9.052], [8.782, 13.859, 3.628], [11.307, 11.164, 13.466], [3.814, 11.415, 10.502], [12.309, 8.754, 12.715], [5.118, 3.847, 0.225], [7.519, 10.034, 14.037], [2.181, 10.656, 4.779], [1.794, 2.379, 4.714], [3.631, 12.35, 12.797], [0.815, 5.875, 2.297], [13.996, 4.826, 0.055], [10.595, 4.8, 8.016], [12.869, 9.722, 8.436], [10.977, 10.356, 3.034], [6.921, 11.703, 8.223], [0.634, 9.945, 11.818], [3.293, 4.812, 12.894], [13.734, 0.265, 4.715], [12.51, 6.271, 7.265], [10.572, 1.221, 4.28], [1.856, 8.918, 6.718], [4.221, 8.491, 13.063], [5.765, 12.781, 3.847], [12.158, 4.726, 11.655], [8.128, 8.643, 12.087], [2.545, 11.25, 8.296], [6.883, 3.821, 2.698], [7.652, 7.224, 5.329], [9.208, 9.13, 1.607], [0.616, 11.847, 1.465], [0.191, 5.178, 5.91], [11.93, 13.177, 12.141], [9.404, 11.652, 4.46], [9.355, 10.247, 10.457], [12.932, 8.988, 4.016]], "Sb": [[3.097, 5.005, 10.207], [6.142, 1.214, 9.421], [7.391, 3.254, 13.028], [10.435, 11.546, 6.928], [1.49, 13.759, 7.767], [4.96, 10.722, 0.523], [5.797, 3.927, 10.378], [4.707, 2.293, 2.445], [6.977, 5.648, 8.306], [6.813, 0.479, 12.187]], "Se": [[6.184, 11.321, 10.548], [6.048, 5.679, 1.461], [0.004, 14.07, 12.701], [11.398, 8.806, 10.305], [2.74, 6.859, 0.033], [10.297, 0.831, 12.611], [0.186, 11.268, 9.824], [12.403, 3.104, 7.969], [8.615, 2.768, 1.422], [4.286, 0.583, 12.862], [1.751, 3.633, 6.937], [5.181, 7.5, 8.667], [11.847, 13.479, 9.697], [8.671, 7.169, 2.986], [13.888, 6.292, 12.153], [5.942, 13.55, 1.561], [11.87, 3.78, 13.82], [2.628, 0.751, 9.914], [6.958, 0.342, 5.088], [3.416, 0.435, 6.076], [2.941, 9.127, 11.024], [8.941, 11.916, 13.572], [5.225, 7.525, 4.657], [11.645, 0.175, 6.145], [1.448, 6.997, 4.919], [1.543, 3.069, 13.162], [11.335, 7.632, 5.563], [3.294, 4.285, 3.548], [4.9, 11.019, 6.946]], "Te": [[13.435, 3.956, 3.724], [9.903, 7.424, 13.654], [2.061, 13.932, 2.266], [7.093, 10.509, 4.01], [9.956, 3.599, 5.38], [13.897, 11.724, 5.366], [8.877, 1.552, 8.603], [12.256, 0.551, 2.258], [0.278, 7.4, 8.757], [9.873, 5.194, 10.581], [5.878, 3.684, 6.556], [12.697, 7.428, 1.739], [8.511, 9.506, 7.949], [6.092, 6.962, 12.054], [1.758, 9.695, 2.362]]}}, "structure_as_vasp_had_left_it": {"cubic_cell_side_angstrom": 14.093, "positions_angstrom": {"Ge": [[8.37, 0.031, 1.206], [1.564, 2.909, 10.609], [11.0, 5.974, 3.509], [3.705, 5.515, 5.757], [4.447, 8.601, 6.674], [13.149, 2.665, 10.318], [1.193, 12.031, 13.222], [3.288, 12.854, 4.342], [12.176, 12.061, 1.633], [10.833, 1.621, 10.433], [7.677, 4.679, 4.787], [9.252, 12.835, 9.021], [8.763, 13.892, 3.69], [11.425, 11.227, 13.473], [3.753, 11.419, 10.52], [12.333, 8.801, 12.775], [5.185, 3.777, 0.188], [7.559, 10.119, 14.058], [2.177, 10.681, 4.842], [1.827, 2.448, 4.721], [3.613, 12.344, 12.825], [0.827, 5.9, 2.263], [14.088, 4.838, 0.031], [10.623, 4.789, 8.104], [12.791, 9.809, 8.494], [10.992, 10.392, 3.041], [6.897, 11.648, 8.266], [0.601, 9.989, 11.856], [3.372, 4.838, 12.95], [13.724, 0.263, 4.822], [12.474, 6.271, 7.258], [10.563, 1.24, 4.332], [1.921, 8.92, 6.787], [4.248, 8.5, 13.057], [5.735, 12.842, 3.856], [12.333, 4.582, 11.623], [8.094, 8.67, 12.145], [2.453, 11.337, 8.322], [6.967, 3.665, 2.674], [7.684, 7.203, 5.299], [9.262, 9.189, 1.574], [0.594, 11.863, 1.493], [0.19, 5.215, 5.939], [11.97, 13.258, 12.144], [9.386, 11.662, 4.467], [9.202, 10.316, 10.464], [12.943, 8.985, 3.999]], "Sb": [[3.2, 5.105, 10.283], [5.923, 1.12, 9.29], [7.377, 3.188, 12.875], [10.425, 11.513, 6.936], [1.459, 13.895, 7.827], [4.967, 10.709, 0.496], [5.826, 3.847, 10.314], [4.713, 2.237, 2.423], [7.087, 5.635, 8.317], [6.739, 0.425, 12.037]], "Se": [[6.132, 11.286, 10.577], [6.219, 5.555, 1.419], [0.04, 0.018, 12.713], [11.329, 8.998, 10.408], [2.858, 6.879, 0.127], [10.314, 0.828, 12.679], [0.174, 11.316, 9.854], [12.465, 3.14, 8.065], [8.664, 2.582, 1.36], [4.268, 0.551, 12.89], [1.767, 3.682, 6.956], [5.285, 7.512, 8.646], [11.782, 13.515, 9.718], [8.681, 7.231, 2.951], [13.98, 6.265, 12.138], [5.916, 13.682, 1.586], [11.96, 3.8, 13.867], [2.625, 0.787, 9.974], [6.933, 0.325, 5.165], [3.397, 0.47, 6.096], [2.893, 9.122, 11.056], [9.041, 11.838, 13.196], [5.262, 7.543, 4.635], [11.608, 0.157, 6.208], [1.406, 7.078, 4.975], [1.633, 3.087, 13.195], [11.308, 7.599, 5.516], [3.339, 4.333, 3.556], [4.893, 11.053, 6.958]], "Te": [[13.464, 3.998, 3.733], [9.915, 7.448, 13.659], [2.038, 13.95, 2.282], [7.064, 10.56, 3.934], [9.986, 3.62, 5.476], [13.899, 11.715, 5.439], [8.676, 1.414, 8.53], [12.272, 0.576, 2.333], [0.167, 7.478, 8.77], [10.01, 5.218, 10.655], [5.918, 3.742, 6.526], [12.699, 7.442, 1.716], [8.488, 9.47, 7.916], [6.126, 6.944, 12.06], [1.738, 9.719, 2.417]]}}, "notes_on_the_results": {"why_null": "Values of youngs_modulus_gpa, bulk_modulus_gpa and shear_modulus_gpa that aren't known to be sound are left out."}, "run_times": ["melt and quench on a learned NEP in LAMMPS, and an anneal on PET-MAD-S 1.6, 6 runs (99 to 101 atoms): 1,146 to 1,380 s each on 4 vCPUs (AMD EPYC).", "r²SCAN+rVV10 relaxation in our DFT code, 6 runs (99 to 101 atoms): 71 to 215 s each on 8 vCPUs (AMD EPYC, Intel Xeon).", "r²SCAN optical spectrum and HSE06 levels in our DFT code, 6 runs (99 to 101 atoms): 113 to 273 s each on 16 vCPUs (AMD EPYC, Intel Xeon)."]}